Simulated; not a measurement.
{"formula": "Mg3Mo2Al18", "space_group": "Fd-3m", "property": "surface energy and work function", "of": {"face": "(1 1 1)", "terminations": ["Mg, with 3 Al at 0.56 Å beneath it as cut", "3 Al, with 3 Al at 0.23 Å and 6 Al at 0.99 Å beneath it as cut"]}, "method": {"name": "r²SCAN on a slab", "program": "dft", "known_error": "In our r²SCAN tests, work functions were 0.2 eV too low on average and up to 0.7 (37 faces of 16 crystals), and five elements' mean surface energies within 21% of measurement; compounds' are untested."}, "notes": ["The surface stress is rough: in our test on one face of a metal, it went from 0.8 to 1.9 N/m with the mesh and the thickness.", "The cut breaks 22.9 Mg–Al (3.10 to 3.20 Å), 19.6 Al–Al (2.70 to 2.85 Å), 3.3 Mo–Al (2.59 Å) and 1.1 Mg–Mg (3.15 Å) bonds per nm², for the two new faces together.", "The slab's two sides differ, so its energy and stress are their means, and any pair of numbers is in the order of the terminations.", "The slab is bare and stoichiometric. A learned potential (PET-OMat) chose its cut and starting positions, from which r²SCAN relaxed it, with its middle held. A reconstruction may have been missed, and no other thickness was tried."], "structure": {"origin_choice": 2, "cell": {"a": 14.565}, "sites": [["Mg", "8a", 0.125, 0.125, 0.125], ["Mg", "16c", 0, 0, 0], ["Mo", "16d", 0.5, 0.5, 0.5], ["Al", "48f", 0.4837, 0.125, 0.125], ["Al", "96g", 0.0588, 0.0588, 0.3238]], "relaxed_in": "r²SCAN", "starting_structure": "a calculated one from the Materials Project", "slab": {"atoms": 92, "thickness_A": 16.8, "surface_cell": {"a": 10.3, "b": 10.3, "gamma": 120.0}}}, "values": {"mean_surface_energy_J_per_m2": 1.06, "work_function_eV": [4.11, 4.44], "mean_tensile_surface_stress_averaged_over_directions_N_per_m": 2.6, "outer_atoms_move_out_from_slab_middle_A": [{"Mg": -0.21}, {"Al": 0.04}]}, "ground_state": {"method": "r²SCAN", "program": "dft", "energy_above_hull_meV_per_atom": 0, "magnetic_order": "none"}, "notes_on_the_results": {"notes": ["Another cut of this face gives 1.11 J/m², as the mean of its two sides."]}, "run_times": {"this_property": ["The learned potential PET-OMat, first guess at the structure, which DFT may not use (46 atoms): 10 s on 4 vCPUs (AMD EPYC).", "The learned potential PET-OMat, screening and relaxations of candidate slabs, 4 runs: from 86 s (at most 112 atoms, 1 face) to 5.0 min (at most 200 atoms, 4 faces) on 16 vCPUs (AMD EPYC), summing to 10 min.", "r²SCAN relaxation in a fixed cell, 7 runs (92 atoms, cell with vacuum): from 46 s (16 k-points, 5 steps) to 2.2 min (12 k-points, 9 steps) on 16 vCPUs (AMD EPYC), summing to 9.9 min.", "r²SCAN single point, 10 runs: from 55 s to 2.0 min (both of those: 92 atoms, 36 k-points, cell with vacuum) on 16 vCPUs (AMD EPYC), summing to 14 min.", "Together these used 9.1 vCPU-hours.", "These runs were for 7 cuts of its faces together."]}}